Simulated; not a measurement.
{"compound": "Ti(C13H21)(Me)3", "formula": "C16H30Ti", "g_per_mol": 270.3, "ligands_with_charges_guessed_from_their_bond_lengths": {"C13H21": "CC(C)(C)c1cc[c-](C(C)(C)C)c1, bound by 5 C in the start", "Me": "[CH3-], bound by 1 C in the start"}, "crystal": "This packing is hypothetical. The start is the measured structure of Hf(C13H21)(Me)3 (at 200 K, Pérez-Redondo et al., 2015, doi:10.1107/S205698901500585X; COD 2240535), with its Hf replaced by Ti. A real crystal of the compound, if there is one, may pack or join in another way, which would probably make it less volatile. As it's used here, it's in P2_1/c and is made of molecules, with 4 C16H30Ti in a primitive cell.", "method": "Plane-wave PAW DFT in VASP 6.6.1, at 520 eV, without spin–orbit coupling. rev-vdW-DF2 relaxed the crystal, with its cell and in its starting symmetry unless a mode at Γ proved clearly unstable, and the free molecule. r²SCAN-D4, r²SCAN+rVV10 and, in all but the dearest crystals, PBE0-D4 are single points on those structures. The compound is taken to stay this crystal and to evaporate whole: melting, other crystal forms, the loss of a ligand and decomposition weren't calculated, so a value doesn't show that it can be sublimed. Each molecule is in a cube that keeps it over 9 Å from its images, with a dipole correction. The crystal's k-mesh is 2×2×2 for its energies, in a primitive cell of 9.6×12.9×14.1 Å, and repeats over at least 10.5 Å for its relaxation. PBE0's exact exchange is cut off at 7 Å in both phases. No larger or smaller molecule was tried in the vapour. Its vibrations weren't calculated, so it has no vapour pressure, and the crystal's stability is untested.", "known_errors": ["In a check against measurements, rev-vdW-DF2 met our marks for enthalpies and temperatures, but missed our mark for changes between like compounds. They're mostly halides, carbonyls, cyclopentadienyls and β-diketonates, with no amide or alkoxide. Some vibrations, single points and gases' shapes were redone after its first scores.", "On 69 measured crystals the enthalpy's mean error was 13% in rev-vdW-DF2, 13% in r²SCAN-D4, 19% in r²SCAN+rVV10 and 11% in PBE0-D4, with biases of +8%, +3%, +17% and +3%. Part of that is the measurements', as two of one compound differ by 13% on average, in the 39 that have several. In rev-vdW-DF2 the change between 92 like pairs was off by 14 kJ/mol (81% of its mean size), with the right sign in 40 of the 53 changes of 10 kJ/mol or more.", "On 29, the kelvins at which a measured pressure is reached were off by 8%, 12%, 8% and 12%, in that order of methods, and the pressures by a mean 1.0, 1.6, 1.0 and 1.7 powers of ten. For the 16 metal-organics, hypothetical packings included, log10 of the calculated pressure over the measured one averaged +1.2, +1.9, +0.1 and +2.4, and 9 M(acac)3's entropies of sublimation were 12 to 20% too high, which r²SCAN+rVV10's high enthalpies offset.", "Hypothetical packings were off by 24% in 25 enthalpies and 15% in 6 temperatures, in rev-vdW-DF2. The worst temperature, ZrBr4's, was off by -44%.", "A second DFT program, our DFT code, repeated 44 early crystals' static energies on the same structures. It differed by a mean 1.5% in r²SCAN+rVV10, but was always lower in rev-vdW-DF2: by 4 to 7% for compounds with carbon, and by up to 18% for halides.", "In small crystals, 680 eV (six tested) or finer grids (five) moved the static energies by 0.6% at most. Another 3 Å on the least vacuum and the mesh's least repeat (eleven) moved them by up to 0.3%, or 2% in SbI3. A larger cell for the vibrations moved six crystals' entropies by up to 1.6%, and their lowest optical modes by up to 7%, but in 39 whose first cell had forces of over 0.04 eV/Å it moved the entropy by up to 6%, and in 17 of those a low mode by 10 to 58%. ", "For a random 30 early molecules of over 35 atoms, a longer search of the gas's shapes, from another seed, gained at most 0.6 kJ/mol (0.3% of the static energy). "], "spin": {"net_unpaired_electrons": "0", "about": "No other spin of the crystal's own molecule was calculated."}, "sublimation": [{"change": "Ti(C13H21)(Me)3, crystal → Ti(C13H21)(Me)3, gas", "static_energy_kJ_per_mol": {"rev-vdW-DF2": 99.0, "r²SCAN-D4": 84.0, "r²SCAN+rVV10": 100.4, "PBE0-D4": 79.1, "range": "21.3 kJ/mol, 24% of their mean size"}, "enthalpy_at_298_K_kJ_per_mol_guessed_as_2RT_less": {"rev-vdW-DF2": 94.0, "r²SCAN-D4": 79.1, "r²SCAN+rVV10": 95.5, "PBE0-D4": 74.1, "range": "21.4 kJ/mol, 25% of their mean size"}}], "parts_of_the_first_static_energy_kJ_per_mol": {"parting_the_rigid_molecules_in_rev-vdW-DF2": 102.6, "their_relaxing_in_the_gas_in_rev-vdW-DF2": -3.6, "the_D4_term_of_r²SCAN-D4": 60.2, "the_D4_term_of_PBE0-D4": 94.0}, "in_rev-vdW-DF2": {"mean_bonds_Å": {"relaxed_crystal": {"Ti–C": 2.287}, "gas": {"Ti–C": 2.287}}, "crystal": {"density_g_per_cm3": 1.101, "short_contacts_between_molecules_Å": {"C···H": 2.66, "H···H": 2.16, "C···C": 3.61}, "space_group": "P2_1/c", "hall_symbol": "-P 2ybc", "cell_Å_and_degrees": [12.897, 9.574, 15.424, 90.0, 121.149, 90.0], "fractional_sites": "Ti 0.7309 0.4891 0.9379; C 0.9987 0.3429 0.2226; C 0.7807 0.3135 0.1735; C 0.9106 0.4944 0.2995; C 0.6813 0.9417 0.0441; C 0.6945 0.9174 0.8890; C 0.5324 0.7910 0.9018; C 0.8833 0.4191 0.2013; C 0.6652 0.8394 0.9606; C 0.7008 0.5670 0.7990; C 0.5608 0.4205 0.9084; C 0.8152 0.2982 0.9449; C 0.9169 0.5706 0.0757; C 0.8583 0.6867 0.0107; C 0.7440 0.6173 0.0773; C 0.8476 0.5284 0.1190; C 0.7513 0.7174 0.0120; H 0.0750 0.4165 0.2488; H 0.9864 0.2899 0.1546; H 0.0246 0.2643 0.2824; H 0.7574 0.2545 0.1045; H 0.6982 0.3664 0.1611; H 0.8091 0.2382 0.2359; H 0.8329 0.5580 0.2872; H 0.9898 0.5635 0.3272; H 0.9303 0.4167 0.3590; H 0.6603 0.8915 0.0975; H 0.6202 0.0321 0.0095; H 0.7752 0.9808 0.0877; H 0.7871 0.9604 0.9302; H 0.6316 0.0061 0.8538; H 0.6855 0.8493 0.8280; H 0.5135 0.7216 0.8382; H 0.4722 0.8825 0.8709; H 0.5088 0.7345 0.9515; H 0.7697 0.6328 0.7973; H 0.6132 0.6233 0.7598; H 0.6900 0.4701 0.7558; H 0.5011 0.4903 0.9196; H 0.5764 0.3239 0.9530; H 0.5150 0.3908 0.8272; H 0.7432 0.2466 0.8750; H 0.8383 0.2290 0.0095; H 0.8956 0.3096 0.9380; H 0.0006 0.5221 0.0899; H 0.8900 0.7421 0.9671; H 0.6725 0.6129 0.0951"}, "gas": {"Ti(C13H21)(Me)3": {"search": "The learned potential OrbMol-v2 relaxed 24 shaken starts, with any groups turned, and no other isomer tried. DFT relaxed the shape that it has in the crystal's start, and the potential's lowest. They ended within 0.3 kJ/mol.", "ligand_atoms_at_bonding_distance": "Ti has 8 C", "dipole_D": 1.8, "structure_Å": "Ti -1.165 -0.444 -0.617; C 0.537 3.224 -1.882; C 1.533 1.095 -2.766; C 2.700 2.379 -0.959; C 1.908 -1.118 3.004; C -0.523 -1.582 3.364; C 0.746 -2.835 1.598; C 1.318 1.956 -1.509; C 0.579 -1.476 2.300; C -2.722 -1.422 0.402; C -0.311 -1.948 -1.805; C -2.253 0.710 -1.991; C -0.485 1.607 0.382; C -0.686 0.665 1.430; C 1.069 -0.051 0.156; C 0.621 1.183 -0.401; C 0.291 -0.358 1.310; H 0.441 3.902 -1.020; H -0.473 2.991 -2.250; H 1.070 3.769 -2.678; H 0.575 0.819 -3.232; H 2.078 0.169 -2.531; H 2.123 1.657 -3.508; H 3.318 1.500 -0.719; H 2.589 2.979 -0.042; H 3.237 2.984 -1.708; H 2.738 -1.068 2.284; H 2.153 -1.881 3.762; H 1.833 -0.141 3.507; H -0.613 -0.647 3.939; H -0.277 -2.387 4.074; H -1.502 -1.808 2.918; H -0.185 -3.152 1.104; H 1.021 -3.606 2.336; H 1.540 -2.800 0.837; H -3.316 -0.806 1.095; H -2.378 -2.322 0.939; H -3.379 -1.751 -0.427; H 0.418 -2.638 -1.359; H 0.133 -1.505 -2.713; H -1.205 -2.529 -2.112; H -2.847 -0.061 -2.523; H -1.669 1.269 -2.737; H -2.953 1.407 -1.500; H -1.085 2.497 0.209; H -1.463 0.720 2.188; H 1.907 -0.639 -0.213"}}}, "run_times": ["r²SCAN single point on a molecule, to choose its spin, in VASP (47 atoms): 75 s on 16 vCPUs (AMD EPYC).", "rev-vdW-DF2 relaxation of a crystal and its cell in VASP (188 atoms): 3,140 s on 16 vCPUs (AMD EPYC).", "single points on a crystal, up to r²SCAN+rVV10, in VASP (188 atoms): 1,120 s on 16 vCPUs (AMD EPYC).", "single points on a crystal, up to PBE0, in VASP (188 atoms): 7,456 s on 32 vCPUs (AMD EPYC).", "rev-vdW-DF2 single point on a molecule in its crystal's shape, in VASP (47 atoms): 149 s on 16 vCPUs (AMD EPYC).", "a search of a molecule's shapes, with the learned potential OrbMol-v2 (47 atoms): 158 s on 8 vCPUs (AMD EPYC).", "rev-vdW-DF2 relaxation of a molecule in VASP, 2 runs (47 atoms): 691 to 870 s each on 16 vCPUs (Intel Xeon).", "single points on a molecule, up to r²SCAN+rVV10, in VASP (47 atoms): 402 s on 16 vCPUs (Intel Xeon).", "single points on a molecule, up to PBE0, in VASP (47 atoms): 399 s on 16 vCPUs (AMD EPYC)."]}